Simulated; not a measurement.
{"formula": "CaY2Zn2", "space_group": "P4/mbm", "property": "optical response and colour of a metal", "method": {"name": "r²SCAN", "program": "dft", "known_error": "In our tests on 21 metals, its reflectance near 633 nm missed the measured one by 4 percentage points in the median, but by 19 to 28 in copper, TiN and AuAl₂, and in an earlier test by 38 in VN."}, "notes": ["The spectrum is that of independent particles, without local fields or spin–orbit coupling. The free electrons' damping isn't calculated, but taken as 0.1 eV. The transitions between bands are smeared by 0.1 eV, and their lifetimes, which would smooth peaks and dips, are left out.", "A reflectance is a flat surface's at normal incidence, and the colour is that of its mirror reflection in daylight. They and ε are means over polarisations. The film is free-standing and has that mean ε, and the sunlight is AM1.5G. The sphere is far smaller than the wavelength, and a value for a range is a mean over photon energy.", "These are the figures of the magnetic order that is given, and can change much with that order. The plasma energy and colour can be far off if the moments are false. Its magnetic order, with its orbitals, has less symmetry than the structure, and so adds to any difference between polarisations. Domains, or warmth, would average that part out.", "The lowest plasmon is taken as the first energy at which ε₁ rises through zero with an ε₂ under 2, or under 5 if that zero is sharp. The strongest peak of energy loss can lie far higher. Over 8 eV ε₁ often grazes zero, so the plasmon can be many eV wide, and another zero could have counted. Its energy hasn't been tested against measurement."], "caution": "The crystal's structure or ground state is in some doubt; see the notes after the results.", "values": {"unscreened_plasma_energy_of_free_electrons_eV": 2.36, "least_unscreened_plasma_energy_over_polarisations_eV": 1.26, "polarisation_of_plasmon_and_onset": "along c", "lowest_plasmon_eV": 12.16, "interband_onset_eV": null, "reflectance_percent": {"450 nm": 51, "550 nm": 55, "633 nm": 60, "650 nm": 62}, "permittivity_at_633_nm": {"ε1": -7.1, "ε2": 11}, "interband_ε2": {"0.5 eV": 83, "0.75 eV": 52, "1 eV": 33, "1.25 eV": 29, "1.5 eV": 20, "2 eV": 10, "3 eV": 4.2, "5 eV": 5.8}, "plasmonic_quality_−ε1/ε2_at_633_nm": 0.67, "colour_CIELAB": {"L*": 79, "a*": 1, "b*": 5, "C*": 5}, "sunlight_absorbed_by_an_opaque_piece_percent": 39, "daylight_through_a_10_nm_film_percent": 41, "width_of_hyperbolic_range_eV": 0.0, "absorption_of_a_small_sphere_in_water_um2_per_um3": {"400 to 700 nm": 37, "700 to 1350 nm": 5.9}, "mean_interband_ε2_from_800_to_2500_nm": 40}, "structure": {"cell": {"a": 8.229, "c": 3.846}, "sites": [["Ca", "2a", 0, 0, 0], ["Y", "4h", 0.1635, 0.6635, 0.5], ["Zn", "4g", 0.3718, 0.8718, 0]], "relaxed_in": "r²SCAN", "starting_structure": "a calculated one from the Alexandria database"}, "ground_state": {"method": "r²SCAN", "program": "dft", "energy_above_hull_meV_per_atom": 79, "magnetic_order": "antiferromagnetic"}, "notes_on_the_results": {"notes": ["The free electrons' plasma energy is 2.36 eV (1.6 across c and 3.4 along c). The plasmon is given for light polarised along c, where the crystal conducts best. That polarisation's ε₁ first rises through zero at 3.50 eV, but with an ε₂ of 3.5 that is too damped to count as a plasmon. With such a loss a zero counts only if its width is under a fifth of its energy, and this one's width is 1.43 eV. The lowest zero that is sharp, or has little loss, is the plasmon at 12.16 eV.", "Up to 8 eV, the mean ε₂ of the transitions between bands has a local peak of 6.8 at 4.2 eV. For light polarised along c, the ε₂ of the transitions between bands is already over 1 at 0.3 eV, the lowest energy that is looked at, so no onset is given. A clear window, in which it stays under 1 just above the plasmon, is looked for only where the plasmon lies under 5 eV.", "At 633 nm, depending on the polarisation, it reflects 57% across c and 66% along c, a contrast of 9 points.", "Between 0.5 and 5 eV, a small sphere of it in water absorbs with its most prominent peak at 3.00 eV, where its cross-section for each volume is 65 μm² per μm³ and ε is −3.1 + 3.7i for the polarisation that absorbs most. The sphere's plasmon needs ε₁ near −3.5 and a small ε₂.", "From 4.53 eV to 5.30 eV, ε₁ is negative for one polarisation and positive for another, and that is the widest of several such stretches. But to count as hyperbolic it has to be larger in size than ε₂ in both, and no such range is 0.05 eV wide. Within that stretch it comes nearest at 5.05 eV, where ε is 0.42 + 6.0i across c and −0.40 + 5.4i along c.", "The remaining notes are on the crystal's structure and ground state.", "DFT often gives a metal weak moments that the real one lacks, so this one's may not be real.", "In its magnetic order, a distortion strains the crystal by up to 0.3%, which is averaged out in the structure that is given."]}, "run_times": {"this_property": ["r²SCAN single point with independent-particle optics (10 atoms, 350 k-points, 175-point k-mesh for the optics, 160 bands, k·p interpolation between the k-points, spin-polarised): 2.6 min on 16 vCPUs (Intel Xeon)."]}}